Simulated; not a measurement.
{"formula": "C4H7N3O2S", "space_group": "P2/c", "property": "effective masses", "method": {"name": "r²SCAN+rVV10 without spin–orbit coupling or phonons, as the bare bands' conductivity masses, averaged over each edge's carriers at 300 K", "program": "The DFT code and BoltzTraP2 26.3.1"}, "notes": ["A carrier's mass is the harmonic mean over directions.", "The distance to the next band is the least at one k-point, among the states within 0.1 eV of the edge.", "A density-of-states mass gives the effective density of states at 300 K, and can lie under the conductivity mass where a band isn't parabolic.", "Values are capped at 50 mₑ. A heavier mass is only rough, and the interpolation's noise can make it far too light.", "The remaining notes are on the crystal's structure and ground state.", "In a crystal of molecules, the gap in r²SCAN+rVV10 was typically 35 to 45% narrower than by G₀W₀ in our tests."], "values": {"electron_mass_mₑ": 9.8, "electron_masses_by_direction_mₑ": {"along b": 6.0, "at 9° from [101]": 14, "at 23° from a": 15}, "electron_density_of_states_mass_mₑ": 6.3, "effective_density_of_conduction_states_at_300_K_per_cm3": 4e+20, "conduction_bottom_at": "Γ", "distance_to_the_next_conduction_band_eV": 0.0, "hole_mass_mₑ": 8.0, "hole_masses_by_direction_mₑ": {"along b": 2.8, "at 3° from c": "over 50", "at 3° from the normal to the bc plane": "over 50"}, "hole_density_of_states_mass_mₑ": 11, "effective_density_of_valence_states_at_300_K_per_cm3": 9e+20, "valence_top_at": "Γ", "distance_to_the_next_valence_band_eV": 0.0}, "structure": {"cell": {"a": 11.351, "b": 3.812, "c": 14.647, "beta": 98.25}, "sites": [["C", "4g", 0.1471, 0.0617, 0.4291], ["C", "4g", 0.2483, 0.0837, 0.3852], ["C", "4g", 0.2515, 0.3702, 0.5615], ["C", "4g", 0.3514, 0.2482, 0.4289], ["H", "4g", 0.0333, 0.3633, 0.8058], ["H", "4g", 0.0662, 0.3286, 0.2293], ["H", "4g", 0.0801, 0.1821, 0.5495], ["H", "4g", 0.2475, 0.0341, 0.8179], ["H", "4g", 0.4235, 0.5053, 0.5492], ["H", "4g", 0.4279, 0.2763, 0.7256], ["H", "4g", 0.4782, 0.0355, 0.3035], ["O", "4g", 0.0496, 0.0816, 0.8968], ["O", "4g", 0.4474, 0.2885, 0.3961], ["N", "2e", 0, 0.4769, 0.25], ["N", "2f", 0.5, 0.8796, 0.25], ["N", "4g", 0.1536, 0.2142, 0.5163], ["N", "4g", 0.3476, 0.3801, 0.5172], ["S", "4g", 0.2555, 0.453, 0.1675]], "relaxed_in": "r²SCAN+rVV10", "starting_structure": "a measured one from the Crystallography Open Database"}, "ground_state": {"method": "r²SCAN+rVV10", "program": "dft", "energy_above_hull_meV_per_atom": 61, "magnetic_order": "none"}, "notes_on_the_results": {"notes": ["Holes, whose edge lies at Γ: 2.78 mₑ along b, 93 at 3° from c and 180 at 3° from the normal to the bc plane, with a harmonic mean of 7.97. Their density-of-states mass, with all bands and valleys, is 10.9 mₑ. Two bands meet at the edge, to within 5 meV."], "on_the_method": {"known_error": "We have no test on crystals of molecules or on bands as narrow as its electrons' and holes', whose masses depend strongly on the functional, and whose real carriers often hop as small polarons."}}, "run_times": {"this_property": ["r²SCAN+rVV10 single point with band energies, 4 runs (68 atoms, 18 k-points): from 20 s (bands at 32 k-points) to 74 s (bands at 320 k-points) on 16 vCPUs, summing to 2.8 min.", "BoltzTraP2, band interpolation and Boltzmann transport (68 atoms, 10 bands, 172 irreducible k-points): 4 s on 4 vCPUs (AMD EPYC).", "Together these used 45 vCPU-minutes."]}}